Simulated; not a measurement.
{"formula": "MnSn3S6", "space_group": "P2_1/m", "property": "electric field gradients and quadrupole couplings", "method": {"name": "r²SCAN", "program": "dft", "known_error": "In our tests on 74 crystals, none a known magnet or with a U, 83 quadrupole couplings lay typically 10% from the measured ones, but small ones can be far off, and in four salts with nearly degenerate d orbitals Fe's Mössbauer splittings were mostly 1.6 to 3 times too large."}, "notes": ["The gradients are for atoms at rest. Vzz is the tensor's principal value of largest size. A coupling is the size of eQVzz/h, for the isotope's tabulated quadrupole moment Q (Stone, IAEA, INDC(NDS)-0833, 2021). A site's number counts its element's sites in the structure's order.", "Spin–orbit coupling is left out, which can move the gradients at and beside Sn. In our tests it moved some heavy elements' by next to nothing, and Bi's in Bi₂Se₃ by over half.", "The gradients are those of the magnetic state, whose order, uneven filling of the orbitals or slight distortion can give a site a gradient or an asymmetry that the structure's symmetry forbids. Where it makes a site's atoms differ, the largest is given. An NQR line leaves out the hyperfine field of that order, which would split it.", "The remaining notes are on the crystal's structure and ground state.", "r²SCAN can choose the wrong magnetic order, or give one to a crystal that really has none."], "caution": "Some of these results are doubtful; see the notes after them.", "values": {"sites": {"Mn": {"Vzz_1e21_V_per_m2": 2.4, "asymmetry": 0.64, "Vzz_axis": "at 47° to its shortest bond (to S)", "isotope": "55Mn", "quadrupole_coupling_size_MHz": 19.1, "highest_NQR_line_MHz": 5.37}, "Sn1": {"Vzz_1e21_V_per_m2": -3.57, "asymmetry": 0.94}, "Sn2": {"Vzz_1e21_V_per_m2": -10.1, "asymmetry": 0.95}, "Sn3": {"Vzz_1e21_V_per_m2": -7.46, "asymmetry": 0.25}, "S1": {"Vzz_1e21_V_per_m2": -8.24, "asymmetry": 0.32, "isotope": "33S", "quadrupole_coupling_size_MHz": 13.8, "highest_NQR_line_MHz": 7.03}, "S2": {"Vzz_1e21_V_per_m2": 7.74, "asymmetry": 0.5, "isotope": "33S", "quadrupole_coupling_size_MHz": 13.0, "highest_NQR_line_MHz": 6.76}, "S3": {"Vzz_1e21_V_per_m2": -5.33, "asymmetry": 0.73, "isotope": "33S", "quadrupole_coupling_size_MHz": 8.95, "highest_NQR_line_MHz": 4.86}, "S4": {"Vzz_1e21_V_per_m2": 8.73, "asymmetry": 0.05, "isotope": "33S", "quadrupole_coupling_size_MHz": 14.7, "highest_NQR_line_MHz": 7.33}, "S5": {"Vzz_1e21_V_per_m2": -4.76, "asymmetry": 0.42, "isotope": "33S", "quadrupole_coupling_size_MHz": 7.98, "highest_NQR_line_MHz": 4.11}, "S6": {"Vzz_1e21_V_per_m2": -13.6, "asymmetry": 0.59, "isotope": "33S", "quadrupole_coupling_size_MHz": 22.9, "highest_NQR_line_MHz": 12.1}}}, "structure": {"cell": {"a": 9.229, "b": 3.765, "c": 12.964, "beta": 94.99}, "sites": [["Mn", "2e", 0.044, 0.25, 0.1356], ["Sn", "2e", 0.127, 0.25, 0.6021], ["Sn", "2e", 0.3906, 0.25, 0.377], ["Sn", "2e", 0.6636, 0.25, 0.9606], ["S", "2e", 0.1565, 0.25, 0.9636], ["S", "2e", 0.4091, 0.25, 0.5942], ["S", "2e", 0.5085, 0.25, 0.1168], ["S", "2e", 0.8002, 0.25, 0.8027], ["S", "2e", 0.8561, 0.25, 0.5416], ["S", "2e", 0.8666, 0.25, 0.2699]], "relaxed_in": "r²SCAN", "starting_structure": "a calculated one from the Alexandria database"}, "ground_state": {"method": "r²SCAN", "program": "dft", "energy_above_hull_meV_per_atom": 56, "magnetic_order": "antiferromagnetic"}, "notes_on_the_results": {"notes": ["By Löwdin's projections, Mn's d orbitals hold 5.34 electrons, and dxy + dx²−y² − (dxz + dyz)/2 − dz² is +0.01, with z along the axis of Vzz. These counts move charge from anions to cations, so they compare only between sites with like neighbours, and to about 0.03 electron. A positive imbalance makes Vzz more positive, but uneven p orbitals, which aren't counted, often outweigh it.", "Where the asymmetry is near 1, Vzz's sign and axis say little.", "The remaining notes are on the crystal's structure and ground state.", "The crystal's relaxation moved far from the starting structure.", "In its magnetic order, a distortion shifts atoms by up to 0.03 Å, which is averaged out in the structure that is given.", "Without a U, the gap in r²SCAN of a compound with moments on an open d shell can be several times too narrow."]}, "run_times": {"this_property": ["r²SCAN single point with electric field gradients (40 atoms, 60 k-points, spin-polarised): 94 s on 16 vCPUs (AMD EPYC).", "r²SCAN single point (40 atoms, 60 k-points, spin-polarised): 1.9 min on 16 vCPUs (AMD EPYC).", "Together these used 56 vCPU-minutes."]}}